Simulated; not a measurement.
{"formula": "Mo3Al4Si2", "space_group": "C2", "property": "Bader charges", "method": {"name": "r²SCAN, with Bader's analysis of the density", "program": "our DFT code", "known_error": "In our tests on over 100 crystals, our DFT code's and VASP's mean charges of an element differed by 0.01 e in the median, and by about 0.3 e at most, in perchlorates, where our DFT code's match a calculation with all the electrons."}, "notes": ["Sites are numbered by element in the order of the structure's list, and are given only where an element's atoms differ by 0.05 e or more.", "A Bader charge is not an oxidation state: in a salt it's usually smaller, and in an alloy it also counts how the atoms share the space.", "Our own script averages the atoms' charges, and gives any maximum of the density on a bond between two like atoms of a non-metal or metalloid to those atoms.", "Electrons between the atoms, as in an electride, count as an atom's unless the density has a maximum there."], "structure": {"cell": {"a": 4.816, "b": 8.245, "c": 13.389, "beta": 100.64}, "sites": [["Mo", "2a", 0, 0, 0], ["Mo", "2b", 0, 0.7446, 0.5], ["Mo", "4c", 0.1653, 0.4968, 0.3381], ["Mo", "4c", 0.1671, 0.2471, 0.8331], ["Al", "2a", 0, 0.3334, 0], ["Al", "2a", 0, 0.6632, 0], ["Al", "4c", 0.1652, 0.1599, 0.3319], ["Al", "4c", 0.1664, 0.9114, 0.8319], ["Al", "4c", 0.168, 0.831, 0.3351], ["Si", "2b", 0, 0.0841, 0.5], ["Si", "2b", 0, 0.4077, 0.5], ["Si", "4c", 0.1635, 0.5801, 0.8328]], "relaxed_in": "r²SCAN", "starting_structure": "a calculated one from the Materials Project"}, "values": {"mean_charges_e": {"Mo": -1.2, "Al": 1.35, "Si": -0.9}, "charges_of_unlike_sites_e": {"Mo1": -1.29, "Mo2": -0.88, "Mo3": -0.94, "Mo4": -1.57, "Al1": 1.15, "Al2": 1.48, "Al3": 1.5, "Al4": 1.24, "Al5": 1.33, "Si1": -0.74, "Si2": -0.8, "Si3": -1.02}, "mean_basin_volumes_Å3": {"Mo": 21.2, "Al": 8.1, "Si": 17.1}}, "ground_state": {"method": "r²SCAN", "program": "our DFT code", "energy_above_hull_meV_per_atom": 69, "magnetic_order": "none"}, "run_times": {"this_property": ["Our DFT code, r²SCAN single point with Bader charges (18 atoms, 384 k-points): 40 s on 16 vCPUs (AMD EPYC)."]}}